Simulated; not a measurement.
{"formula": "Cu3Fe4V6O24", "space_group": "P1", "property": "surface energy and band edges", "of": {"face": "(0 1 1)", "terminations": ["O, with O at 0.48 Å, Cu at 0.98 Å, V at 1.07 Å, O at 1.23 Å and FeO at 1.75 Å beneath it as cut", "O, with O at 0.54 Å, Cu at 0.73 Å, V at 1.08 Å, Cu at 1.19 Å, O at 1.31 Å and FeO2 at 1.72 Å beneath it as cut"]}, "method": {"name": "r²SCAN+U (U = 2.5 eV on Fe and 1 eV on V) on a slab", "program": "dft"}, "notes": ["The cut isn't flat, but goes round some atoms.", "The cut breaks 6.4 Fe–O (2.05 to 2.13 Å) and 4.3 Cu–O (1.90 to 2.19 Å) bonds per nm², for the two new faces together.", "The slab's two sides differ, so its energy and stress are their means, and any pair of numbers is in the order of the terminations.", "With a U, the d or f electrons at a face may have several states, and no other was sought.", "The slab is bare and stoichiometric. A learned potential (PET-OMat) chose its cut.", "The remaining notes are on the crystal's structure and ground state.", "r²SCAN+U can choose the wrong magnetic order, or give one to a crystal that really has none."], "caution": "Some of these results are doubtful; see the notes after them.", "values": {"mean_surface_energy_J_per_m2": null, "ionisation_energy_eV": null, "electron_affinity_eV": null}, "structure": {"cell": {"a": 6.576, "b": 8.023, "c": 9.761, "alpha": 106.26, "beta": 103.54, "gamma": 102.26}, "sites": [["Cu", "1a", 0, 0, 0], ["Cu", "1a", 0.272, 0.7817, 0.2792], ["Cu", "1a", 0.7189, 0.2016, 0.7041], ["Fe", "1a", 0.048, 0.7075, 0.5144], ["Fe", "1a", 0.3857, 0.4454, 0.1114], ["Fe", "1a", 0.6251, 0.5515, 0.8929], ["Fe", "1a", 0.9627, 0.2984, 0.4951], ["V", "1a", 0.114, 0.6066, 0.8424], ["V", "1a", 0.2241, 0.156, 0.7733], ["V", "1a", 0.4193, 0.2362, 0.3856], ["V", "1a", 0.5957, 0.7736, 0.6282], ["V", "1a", 0.7835, 0.8464, 0.2328], ["V", "1a", 0.8958, 0.3962, 0.1679], ["O", "1a", 0.0066, 0.2111, 0.671], ["O", "1a", 0.0801, 0.5614, 0.6517], ["O", "1a", 0.1338, 0.5212, 0.1556], ["O", "1a", 0.1364, 0.8225, 0.9278], ["O", "1a", 0.1861, 0.9394, 0.6891], ["O", "1a", 0.211, 0.1916, 0.9577], ["O", "1a", 0.242, 0.2882, 0.478], ["O", "1a", 0.3189, 0.0168, 0.2723], ["O", "1a", 0.3354, 0.537, 0.9272], ["O", "1a", 0.3476, 0.742, 0.4977], ["O", "1a", 0.4475, 0.3633, 0.2733], ["O", "1a", 0.4787, 0.2689, 0.7698], ["O", "1a", 0.5281, 0.7287, 0.2298], ["O", "1a", 0.568, 0.6356, 0.7322], ["O", "1a", 0.6685, 0.2757, 0.5219], ["O", "1a", 0.6743, 0.4592, 0.0767], ["O", "1a", 0.7062, 0.9897, 0.7546], ["O", "1a", 0.7697, 0.7263, 0.5302], ["O", "1a", 0.7961, 0.8114, 0.0486], ["O", "1a", 0.8229, 0.0627, 0.3232], ["O", "1a", 0.8771, 0.1816, 0.0857], ["O", "1a", 0.8824, 0.4814, 0.8576], ["O", "1a", 0.9266, 0.4431, 0.3578], ["O", "1a", 0.9977, 0.7821, 0.3294]], "relaxed_in": "r²SCAN+U (U = 2.5 eV on Fe and 1 eV on V)", "starting_structure": "a measured one from the Crystallography Open Database", "slab": {"atoms": 185, "thickness_A": 24.5, "surface_cell": {"a": 6.58, "b": 14.27, "gamma": 87.7}}}, "ground_state": {"method": "r²SCAN+U", "program": "dft", "energy_above_hull_meV_per_atom": 0, "magnetic_order": "ferrimagnetic", "kind_of_order_is_decided_in_this_method": false}, "notes_on_the_results": {"notes": ["As cut, the slab has an electric field inside, from a polar cut or from charge that passes between its sides, and it wasn't relaxed. Another termination of this face needn't have one. Such a field tilts a slab's levels, and makes its energy depend on its thickness. So its figures are unreliable, and none is given as a value.", "The remaining notes are on the crystal's structure and ground state.", "The crystal's relaxation began in space group P-1 with 37 atoms in the primitive cell, and didn't keep that symmetry.", "The magnetic order is undecided, since the lowest states are too close to rank with confidence.", "The gap depends on the order: in r²SCAN+U and on the same k-points, another state, with opposed spins and no net moment, has a gap that is 0.15 eV narrower.", "The crystal has moments on Cu, which has no U, and in our tests on such compounds the gap in r²SCAN+U was typically a third of HSE06's."], "on_the_method": {"known_error": "None applies, since it gives no value."}}, "run_times": {"this_property": ["The learned potential PET-OMat, first guess at the structure, which DFT may not use (37 atoms): 19 s on 4 vCPUs (Intel Xeon).", "The learned potential PET-OMat, screening and relaxations of candidate slabs, 8 runs: from 9 s (at most 96 atoms) to 13 min (at most 200 atoms, 9 faces) on 16 vCPUs (AMD EPYC), summing to 37 min.", "r²SCAN+U single point, 22 runs (spin-polarised): from 46 s (37 atoms, 32 k-points) to 16 min (185 atoms, 8 k-points, cell with vacuum) on 16 vCPUs (AMD EPYC), summing to 2.0 h.", "r²SCAN+U single point, 4 runs (spin-polarised, cell with vacuum): from 9.0 min (111 atoms, 63 k-points) to 56 min (222 atoms, 27 k-points) on 32 vCPUs, summing to 1.7 h.", "r²SCAN+U relaxation in a fixed cell, 4 runs (spin-polarised, cell with vacuum): from 2.4 min (74 atoms, 6 k-points, 5 steps) to 4.5 min (74 atoms, 24 k-points, 3 steps) on 16 vCPUs (AMD EPYC), summing to 14 min.", "r²SCAN+U relaxation in a fixed cell (111 atoms, 24 k-points, spin-polarised, cell with vacuum, 10 steps): 15 min on 32 vCPUs (AMD EPYC).", "r²SCAN+U single point with band energies, 2 runs (spin-polarised): 33 s (37 atoms, 20 k-points, bands at 1 k-point) and 7.3 min (111 atoms, 15 k-points, bands at 17 k-points, cell with vacuum) on 16 vCPUs (AMD EPYC).", "r²SCAN+U single point with band energies (111 atoms, 54 k-points, bands at 17 k-points, spin-polarised, cell with vacuum): 14 min on 32 vCPUs (AMD EPYC).", "HSE06 single point with band energies (37 atoms, 20 k-points, bands at 2 k-points, spin-polarised): 1.8 min on 32 vCPUs (AMD EPYC).", "HSE06 single point (74 atoms, 6 k-points, spin-polarised, cell with vacuum): 8.0 min on 16 vCPUs (AMD EPYC).", "HSE06 single point (74 atoms, 8 k-points, spin-polarised, cell with vacuum): 9.1 min on 32 vCPUs (AMD EPYC).", "Together these used 126 vCPU-hours.", "These runs were for 7 cuts of its faces together."]}}